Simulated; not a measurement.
{"formula": "C11H12F2N4O3", "space_group": "P2_1", "property": "Bader charges", "method": {"name": "r²SCAN+rVV10, with Bader's analysis of the density", "program": "our DFT code", "known_error": "In our tests on over 100 crystals, our DFT code's and VASP's mean charges of an element differed by 0.01 e in the median, and by about 0.3 e at most, in perchlorates, where our DFT code's match a calculation with all the electrons."}, "notes": ["Sites are numbered by element in the order of the structure's list, and are given only where an element's atoms differ by 0.05 e or more.", "A Bader charge is not an oxidation state: in a salt it's usually smaller, and in an alloy it also counts how the atoms share the space.", "Our own script averages the atoms' charges, and gives any maximum of the density on a bond between two like atoms of a non-metal or metalloid to those atoms.", "The remaining notes are on the crystal's structure and ground state.", "In a crystal of molecules, the gap in r²SCAN+rVV10 was typically 35 to 45% narrower than by G₀W₀ in our tests."], "structure": {"cell": {"a": 5.542, "b": 9.627, "c": 10.852, "beta": 98.56}, "sites": [["C", "2a", 0.0156, 0, 0.2112], ["C", "2a", 0.0569, 0.497, 0.1826], ["C", "2a", 0.0391, 0.9523, 0.4318], ["C", "2a", 0.1119, 0.4212, 0.6927], ["C", "2a", 0.1006, 0.9244, 0.0052], ["C", "2a", 0.1401, 0.0958, 0.4086], ["C", "2a", 0.2642, 0.8402, 0.8281], ["C", "2a", 0.2709, 0.839, 0.9582], ["C", "2a", 0.3292, 0.8224, 0.169], ["C", "2a", 0.3691, 0.1286, 0.4973], ["C", "2a", 0.4109, 0.7764, 0.0637], ["H", "2a", -0.0005, 0.4349, 0.3872], ["H", "2a", -0.0015, 0.1744, 0.4155], ["H", "2a", 0.1151, 0.5617, 0.8513], ["H", "2a", 0.1869, 0.5594, 0.2438], ["H", "2a", 0.1903, 0.8774, 0.4482], ["H", "2a", 0.2981, 0.4601, 0.6953], ["H", "2a", 0.3275, 0.1149, 0.5925], ["H", "2a", 0.3282, 0.3313, 0.4815], ["H", "2a", 0.4276, 0.7769, 0.6783], ["H", "2a", 0.3863, 0.7969, 0.2656], ["H", "2a", 0.4459, 0.2117, 0.1802], ["H", "2a", 0.5125, 0.0552, 0.4832], ["O", "2a", 0.1041, 0.4489, 0.4718], ["O", "2a", 0.1914, 0.0885, 0.2829], ["O", "2a", 0.463, 0.264, 0.4818], ["N", "2a", 0.067, 0.5043, 0.0621], ["N", "2a", 0.0968, 0.9212, 0.7597], ["N", "2a", 0.1364, 0.9138, 0.1322], ["N", "2a", 0.4126, 0.7618, 0.7699], ["F", "2a", 0.1277, 0.2796, 0.7166], ["F", "2a", 0.411, 0.1842, 0.9418]], "relaxed_in": "r²SCAN+rVV10", "starting_structure": "a measured one from the Crystallography Open Database"}, "values": {"mean_charges_e": {"C": 0.67, "H": 0.23, "O": -1.17, "N": -1.32, "F": -0.68}, "charges_of_unlike_sites_e": {"C1": 0.89, "C2": 1.19, "C3": 0.55, "C4": 0.55, "C5": 1.05, "C6": 0.47, "C7": 1.15, "C8": 0.03, "C9": 0.39, "C10": 0.51, "C11": 0.6, "H1": 0.63, "H2": 0.03, "H3": 0.1, "H4": 0.07, "H5": 0.08, "H6": 0.07, "H7": 0.04, "H8": 0.63, "H9": 0.49, "H10": 0.12, "H11": 0.46, "H12": 0.06, "O1": -1.22, "O2": -1.09, "O3": -1.2}, "mean_basin_volumes_Å3": {"C": 7.5, "H": 5.0, "O": 15.0, "N": 15.4, "F": 15.8}}, "ground_state": {"method": "r²SCAN+rVV10", "program": "our DFT code", "energy_above_hull_meV_per_atom": 290, "magnetic_order": "none"}, "notes_on_the_results": {"notes": ["The basins leave out 2% of the cell, where the density is under 0.001 electrons per bohr³.", "The remaining notes are on the crystal's structure and ground state.", "Its volume ends 6% smaller than in the measured structure from which it began. The calculation leaves out thermal and zero-point expansion."]}, "run_times": {"this_property": ["Our DFT code, r²SCAN+rVV10 single point with Bader charges (64 atoms, 72 k-points): 36 s on 16 vCPUs (AMD EPYC)."]}}